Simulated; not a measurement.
{"formula": "CaMg2Se3", "space_group": "Immm", "property": "electric field gradients and quadrupole couplings", "method": {"name": "r²SCAN", "program": "dft", "known_error": "In our tests on 74 crystals, 83 quadrupole couplings of various elements lay typically 10% from the measured ones, and within 25% four times in five, though small ones can be far off."}, "notes": ["The gradients are for atoms at rest. Vzz is the tensor's principal value of largest size. A coupling is the size of eQVzz/h, for the isotope's tabulated quadrupole moment Q (Stone, IAEA, INDC(NDS)-0833, 2021). A site's number counts its element's sites in the structure's order.", "The remaining notes are on the crystal's structure and ground state.", "The gap in r²SCAN is typically 20 to 30% too narrow, by our tests."], "values": {"sites": {"Ca": {"Vzz_1e21_V_per_m2": -1.03, "asymmetry": 0.48, "isotope": "43Ca", "quadrupole_coupling_size_MHz": 1.01, "highest_NQR_line_MHz": 0.212}, "Mg": {"Vzz_1e21_V_per_m2": 0.54, "asymmetry": 0.31, "Vzz_axis": "along b (towards a neighbouring Se)", "isotope": "25Mg", "quadrupole_coupling_size_MHz": 2.58, "highest_NQR_line_MHz": 0.758}, "Se1": {"Vzz_1e21_V_per_m2": -9.25, "asymmetry": 0.33}, "Se2": {"Vzz_1e21_V_per_m2": 3.72, "asymmetry": 0.04}}}, "structure": {"cell": {"a": 3.962, "b": 5.699, "c": 11.921}, "sites": [["Ca", "2a", 0, 0, 0], ["Mg", "4i", 0, 0, 0.333], ["Se", "2d", 0.5, 0, 0.5], ["Se", "4j", 0.5, 0, 0.1786]], "relaxed_in": "r²SCAN", "starting_structure": "a calculated one from the Alexandria database"}, "ground_state": {"method": "r²SCAN", "program": "dft", "energy_above_hull_meV_per_atom": 38, "magnetic_order": "none"}, "run_times": {"this_property": ["r²SCAN single point with electric field gradients (6 atoms, 320 k-points): 9 s on 4 vCPUs (AMD EPYC)."]}}